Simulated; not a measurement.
{"formula": "La2NiPt3Sn4", "space_group": "P-4m2", "property": "Mössbauer parameters", "of": {"nucleus": "119Sn"}, "method": {"name": "r²SCAN", "program": "dft", "known_error": "In our tests its isomer shifts missed 27 measured ones by 0.12 mm/s on average, and its splittings were typically a quarter off, and too large for tin(II)."}, "notes": ["The parameters are for atoms at rest. Velocities are for the γ ray of 23.87 keV. The splitting has the sign of eQVzz, for the excited level's tabulated quadrupole moment Q of −132 mb (Stone, IAEA, INDC(NDS)-0833, 2021). A site's number counts its element's sites in the structure's order.", "The isomer shift is against CaSnO₃ or SnO₂, from the density at the nucleus by a straight line that is fitted to the measured shifts of 27 sites. How well it ranks similar crystals hasn't been tested.", "Spin–orbit coupling is left out, which can move the gradients at and beside Pt and Sn. In our tests it moved some heavy elements' by next to nothing, and Bi's in Bi₂Se₃ by over half."], "structure": {"cell": {"a": 4.578, "c": 10.624}, "sites": [["La", "2g", 0, 0.5, 0.2407], ["Ni", "1a", 0, 0, 0], ["Pt", "1b", 0.5, 0.5, 0], ["Pt", "2g", 0, 0.5, 0.6313], ["Sn", "1c", 0.5, 0.5, 0.5], ["Sn", "1d", 0, 0, 0.5], ["Sn", "2g", 0, 0.5, 0.8791]], "relaxed_in": "r²SCAN", "starting_structure": "a calculated one from the Alexandria database"}, "values": {"sites": {"Sn1": {"isomer_shift_mm_per_s": 1.6, "quadrupole_splitting_mm_per_s": 0.82, "Vzz_1e21_V_per_m2": -9.84, "asymmetry": 0, "Vzz_axis": "along c"}, "Sn2": {"isomer_shift_mm_per_s": 1.59, "quadrupole_splitting_mm_per_s": 0.84, "Vzz_1e21_V_per_m2": -10.2, "asymmetry": 0, "Vzz_axis": "along c"}, "Sn3": {"isomer_shift_mm_per_s": 1.59, "quadrupole_splitting_mm_per_s": 0.11, "Vzz_1e21_V_per_m2": -1.35, "asymmetry": 0.28, "Vzz_axis": "at right angles to c"}}, "mean_isomer_shift_mm_per_s": 1.59}, "ground_state": {"method": "r²SCAN", "program": "dft", "energy_above_hull_meV_per_atom": 19, "magnetic_order": "none"}, "notes_on_the_results": {"notes": ["By Löwdin's projections, Sn1's valence shell holds 1.37 s and 2.79 p electrons, of which the p orbital along the axis of Vzz holds 1.05 electrons, and the two across it 0.87 each on average; Sn2's valence shell holds 1.37 s and 2.79 p electrons, of which the p orbital along the axis of Vzz holds 1.05 electrons, and the two across it 0.87 each on average; Sn3's valence shell holds 1.40 s and 3.00 p electrons, of which the p orbital along the axis of Vzz holds 1.00 electrons, and the two across it 1.00 each on average. These counts move charge from anions to cations, so they compare only between sites with like neighbours, and to about 0.03 electron. In our tests an imbalance of under 0.2 electron followed the gradient poorly. In a few test crystals an s electron was worth about +3.6 mm/s of shift, and a p electron −0.4."]}, "run_times": {"this_property": ["r²SCAN single point with electric field gradients (10 atoms, 1,800 k-points): 41 s on 16 vCPUs (AMD EPYC).", "r²SCAN single point with electric field gradients (10 atoms, 784 k-points): 68 s on 4 vCPUs (AMD EPYC).", "r²SCAN single point (10 atoms, 384 k-points): 49 s on 4 vCPUs (AMD EPYC).", "Together these used 19 vCPU-minutes."]}}